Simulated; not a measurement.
{"formula": "CuSbAs2", "space_group": "I-42d", "property": "optical response and colour of a metal", "method": {"name": "r²SCAN+rVV10", "program": "dft", "known_error": "In our tests on 21 metals, its reflectance near 633 nm missed the measured one by 4 percentage points in the median, but by 19 to 28 in copper, TiN and AuAl₂, and in an earlier test by 38 in VN."}, "notes": ["The spectrum is that of independent particles, without local fields or spin–orbit coupling. The free electrons' damping isn't calculated, but taken as 0.1 eV. The transitions between bands are smeared by 0.1 eV, and their lifetimes, which would smooth peaks and dips, are left out.", "A reflectance is a flat surface's at normal incidence, and the colour is that of its mirror reflection in daylight. They and ε are means over polarisations. The film is free-standing and has that mean ε, and the sunlight is AM1.5G. The sphere is far smaller than the wavelength, and a value for a range is a mean over photon energy.", "r²SCAN+rVV10 puts the filled d bands of Cu too high, so any transitions from them begin too low, in a true metal by some tenths of an eV."], "caution": "Some of these results are doubtful; see the notes after them.", "values": {"unscreened_plasma_energy_of_free_electrons_eV": null, "polarisation_of_plasmon_and_onset": "none, as they are those of the mean ε", "lowest_plasmon_eV": null, "interband_onset_eV": null, "reflectance_percent": {"450 nm": 46, "550 nm": 45, "633 nm": 46, "650 nm": 46}, "permittivity_at_633_nm": {"ε1": 8.5, "ε2": 17}, "interband_ε2": {"0.5 eV": 8.8, "0.75 eV": 32, "1 eV": 30, "1.25 eV": 20, "1.5 eV": 17, "2 eV": 16, "3 eV": 14, "5 eV": 9.8}, "colour_CIELAB": {"L*": 73, "a*": 0, "b*": -1, "C*": 1}, "sunlight_absorbed_by_an_opaque_piece_percent": 52, "daylight_through_a_10_nm_film_percent": 27, "width_of_hyperbolic_range_eV": 0.0, "absorption_of_a_small_sphere_in_water_um2_per_um3": {"400 to 700 nm": 12, "700 to 1350 nm": 5.1}, "mean_interband_ε2_from_800_to_2500_nm": 23}, "structure": {"cell": {"a": 5.745, "c": 11.568}, "sites": [["Cu", "4a", 0, 0, 0], ["Sb", "4b", 0, 0, 0.5], ["As", "8d", 0.2059, 0.25, 0.125]], "relaxed_in": "r²SCAN+rVV10", "starting_structure": "a calculated one from the Alexandria database"}, "ground_state": {"method": "r²SCAN+rVV10", "program": "dft", "energy_above_hull_meV_per_atom": 67, "magnetic_order": "none"}, "notes_on_the_results": {"notes": ["In this method it is a semimetal, whose few free carriers depend on how the Fermi level is smeared. Their plasma energy comes out about 1.4 eV (1.4 across c and 1.5 along c), which is too rough to count as a value, and the plasmon gets none either.", "Up to 8 eV, the mean ε₂ of the transitions between bands has a local peak of 32 at 0.9 eV. It is already over 1 at 0.3 eV, the lowest energy that is looked at, so no onset is given.", "The absorption of a small sphere of it in water has no strong, clear peak between 0.5 and 5 eV, but rises to 53 μm² per μm³ by 5 eV. The sphere's plasmon needs ε₁ near −3.5 and a small ε₂.", "From 3.73 eV to 4.42 eV, ε₁ is negative for one polarisation and positive for another, and that is the widest of several such stretches. But to count as hyperbolic it has to be larger in size than ε₂ in both, and no such range is 0.05 eV wide. Within that stretch it comes nearest at 4.12 eV, where ε is −2.2 + 11i across c and 2.7 + 10i along c."]}, "run_times": {"this_property": ["r²SCAN+rVV10 single point with independent-particle optics (8 atoms, 392 k-points, 54 empty bands): 15 min on 4 vCPUs (AMD EPYC)."]}}